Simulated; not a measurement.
{"reaction": "Fe(CO)4(PEt3) → Fe(CO)3(PEt3) + CO", "what": "Loss of CO from tetracarbonyl(triethylphosphine)iron as a neutral molecule, in the gas", "ligands": {"CO": "carbonyl", "PEt3": "triethylphosphine"}, "about": "Each species is calculated as one uncharged molecule in vacuum, in its lowest form found, whatever its form in a real solid, liquid or vapour. Molecules are chosen to fill series, and some have never been made.", "series": ["Loss of CO from Fe(CO)4Z (Z neutral) as a neutral molecule, in the gas"], "method": {"program": "The DFT code, in Gaussian basis sets, with all electrons and scalar relativity (X2C).", "structures": "Shapes, conformers and spins were searched with the learned potential OrbMol-v2. The lowest few of each spin were then relaxed in PBE0-D3(BJ), which also gave the harmonic vibrations. That used x2c-TZVPPall on C and H, and the energies' basis on other atoms.", "energies": "Single points on those structures, each with a search for lower electronic states, in x2c-TZVPPall (quadruple zeta from K on) with added diffuse functions, and with no counterpoise correction. Open shells are unrestricted, and so is a singlet where that lowers it. Each species has the spin that is lowest in ωB97M-V, which is the main method. ωB97M(2) is a double hybrid. Its second-order term can fail badly for a partly filled d shell, above all in the first row.", "thermal_terms": "An ideal gas at 1 bar, of rigid rotors with PBE0-D3(BJ)'s unscaled harmonic vibrations. The entropy of modes under about 100 cm⁻¹ is damped by Grimme's formula. Only one conformer counts, so entropies and free energies of floppy molecules are rough. All the methods share these terms, and the spin–orbit shift.", "charges_and_bond_orders": "Intrinsic charges and spin populations come from the DFT code's own form of intrinsic atomic orbitals, and bond orders are Wiberg–Mayer indices in similar orbitals.", "spin_orbit_coupling": "Only degenerate radicals' first-order lowering is counted, from their PBE0 orbitals, or for a free atom from the DFT code's built-in PBE atom."}, "check_against_measurements": "On 25 measured binding enthalpies of neutral ligands (mostly CO on transition metals, and amines and ethers on group 13), ωB97M-V is off by a mean of 13 kJ/mol (12%), and misses the marks that were set beforehand. Its changes between like molecules are 52% off, and 23 of the 27 clear ones have the right sign. The other methods' mean errors are PBE0-D3(BJ) 14% (a miss), r²SCAN-D4 17% (a miss), ωB97M(2) 27% (a miss), CCSD(T) 9.9% on 18. CCSD(T)'s leaves out 2 cases with a free Cu atom or opposed spins, withheld by a rule made after this check showed that such values can be far off.", "check_of_the_search": "Of 139 random reactions that were searched again, with 2.5 times the effort and other random starts, 0 of 263 species and 2 of 32 saddles came out over 4 kJ/mol lower. The largest fall in a barrier was 41 kJ/mol (13%). The reaction enthalpies moved by a mean of 0.1 kJ/mol (0.04%). That leaves out 1 whose repeat hadn't ended.", "doubts": ["Some of these results are doubtful; see the notes after them."], "products_less_reactants": {"enthalpy_at_298_K_kJ_per_mol": {"ωB97M-V": 156.3, "PBE0-D3(BJ)": 179.4, "r²SCAN-D4": 212.1, "ωB97M(2)": 299.9}, "agreement": "The 4 values agree on its sign. They span 144 kJ/mol, or 92% of ωB97M-V's.", "no_value": {"CCSD(T)": "A run failed, or lacked memory."}, "its_parts_kJ_per_mol": {"ωB97M-V electronic energy": 167.2, "spin–orbit shift": 0.0, "PBE0-D3(BJ) zero-point energy": -17.3, "heating to 298 K": 6.4}, "PBE0-D3(BJ)_entropy_at_298_K_J_per_mol_K": 206, "ωB97M-V_Gibbs_energy_at_1_bar_kJ_per_mol": {"298 K": 95, "500 K": 54, "700 K": 15}, "D3(BJ)_dispersion's_part_of_PBE0's_value_kJ_per_mol": 21.9}, "the_broken_bond_in_PBE0-D3(BJ)": {"ligand": "CO", "distances_Å": {"Fe–C": 1.767}, "bond_order": 0.83, "relaxed_force_constant_N_per_m": 328, "ligand's_intrinsic_charge_e": -0.11, "ligand's_Bader_charge_e": -0.16, "electronic_energy_to_part_the_unrelaxed_fragments_kJ_per_mol": 267, "their_relaxation_afterwards_kJ_per_mol": {"the rest": -75, "the ligand": -2}}, "ceilings_on_the_rate": {"method": "A rough ceiling, as no path was searched: the equilibrium constant, times the rate at which the two products would rejoin if every collision of hard spheres 5 Å across did so, and at most kT/h. A barrier to rejoining, a change of spin or the need to line up makes the real rate lower, perhaps by powers of ten. It's the forward rate alone, in the high-pressure limit, so a small molecule at a reactor's pressure can be far slower, and a surface far faster. The rates aren't checked against measurements, and an error of 10 kJ/mol changes one 8-fold at 300 °C. The methods share their entropies, whose error can be tenfold too, and isn't in the spread.", "200 °C": {"log10_of_the_rate_per_s": {"ωB97M-V": 3.3, "PBE0-D3(BJ)": 0.7, "r²SCAN-D4": -2.9, "ωB97M(2)": -12.6}, "spread_across_methods_in_powers_of_ten": 15.9, "in_ωB97M-V": {"set_by": "the products' parting", "ΔH_kJ_per_mol": 156, "log10_of_the_prefactor_of_exp(−ΔH/RT)_per_s": 20.5}}, "300 °C": {"log10_of_the_rate_per_s": {"ωB97M-V": 6.2, "PBE0-D3(BJ)": 4.1, "r²SCAN-D4": 1.1, "ωB97M(2)": -6.9}, "spread_across_methods_in_powers_of_ten": 13.1, "in_ωB97M-V": {"set_by": "the products' parting", "ΔH_kJ_per_mol": 156, "log10_of_the_prefactor_of_exp(−ΔH/RT)_per_s": 20.4}}, "400 °C": {"log10_of_the_rate_per_s": {"ωB97M-V": 8.2, "PBE0-D3(BJ)": 6.4, "r²SCAN-D4": 3.9, "ωB97M(2)": -2.9}, "spread_across_methods_in_powers_of_ten": 11.1, "in_ωB97M-V": {"set_by": "the products' parting", "ΔH_kJ_per_mol": 155, "log10_of_the_prefactor_of_exp(−ΔH/RT)_per_s": 20.3}}}, "species": [{"species": "Fe(CO)4(PEt3)", "name": "tetracarbonyl(triethylphosphine)iron", "formula": "C10H15FeO4P", "spin": "singlet", "spins_tried": ["singlet", "triplet"], "starts_relaxed": {"by the learned potential": 53, "by DFT, until clearly higher": 4}, "in_PBE0-D3(BJ)": {"bonds_to_the_centre": [{"ligand": "CO", "count": 4, "distances_Å": {"Fe–C": 1.764}, "bond_order": 0.82, "relaxed_force_constant_N_per_m": 322, "ligand's_intrinsic_charge_e": -0.24}, {"ligand": "PEt3", "count": 1, "distances_Å": {"Fe–P": 2.224}, "bond_order": 0.49, "relaxed_force_constant_N_per_m": 175, "ligand's_intrinsic_charge_e": 0.4}], "angles_degrees": {"C–Fe–C": [92, 120, 121], "C–Fe–P": [88, 89, 179]}, "centre's_charge_e": {"intrinsic": 0.44, "Bader": 0.61}, "dipole_moment_D": 5.48, "highest_filled_level_eV": -6.38, "orbital_gap_eV": 5.89, "zero_point_energy_kJ_per_mol": 622.4, "entropy_at_298_K_J_per_mol_K": 597, "strongest_harmonic_infrared_bands_[cm⁻¹,km/mol]": [[673, 355], [767, 135], [2043, 2416], [2083, 387], [2148, 582]], "atoms_Å": "Fe 0.000 0.000 0.000; C 0.967 1.186 0.879; O 1.592 1.964 1.444; C -0.799 0.466 -1.503; O -1.323 0.762 -2.479; C -0.286 -1.589 0.711; O -0.467 -2.618 1.185; C 1.413 -0.593 -0.879; O 2.323 -0.978 -1.449; C -0.775 0.279 3.688; C -1.997 0.107 2.801; P -1.791 0.734 1.095; C -1.897 2.546 1.328; C -1.727 3.357 0.055; C -3.406 0.338 0.332; C -3.595 -1.130 -0.011; H -0.493 1.327 3.795; H -0.973 -0.115 4.686; H 0.082 -0.255 3.278; H -2.868 0.615 3.225; H -2.255 -0.952 2.718; H -1.123 2.815 2.051; H -2.862 2.751 1.802; H -0.752 3.175 -0.397; H -1.805 4.424 0.272; H -2.488 3.115 -0.689; H -4.180 0.687 1.021; H -3.484 0.947 -0.572; H -2.839 -1.466 -0.721; H -3.528 -1.768 0.872; H -4.576 -1.290 -0.461"}}, {"species": "Fe(CO)3(PEt3)", "name": "tricarbonyl(triethylphosphine)iron", "formula": "C9H15FeO3P", "spin": "triplet", "⟨S²⟩_in_ωB97M-V": 2.041, "spins_tried": ["singlet", "triplet"], "electronic_energies_of_other_low_spins_over_this_one_kJ_per_mol": {"singlet": {"ωB97M-V": 36.2, "PBE0-D3(BJ)": 35.3, "r²SCAN-D4": 16.6, "ωB97M(2)": -74.7}}, "starts_relaxed": {"by the learned potential": 82, "by DFT, until clearly higher": 7}, "in_PBE0-D3(BJ)": {"bonds_to_the_centre": [{"ligand": "CO", "count": 2, "distances_Å": {"Fe–C": 1.8}, "bond_order": 0.85, "relaxed_force_constant_N_per_m": 250, "ligand's_intrinsic_charge_e": -0.27}, {"ligand": "CO", "count": 1, "distances_Å": {"Fe–C": 1.812}, "bond_order": 0.84, "relaxed_force_constant_N_per_m": 250, "ligand's_intrinsic_charge_e": -0.22}, {"ligand": "PEt3", "count": 1, "distances_Å": {"Fe–P": 2.284}, "bond_order": 0.42, "relaxed_force_constant_N_per_m": 119, "ligand's_intrinsic_charge_e": 0.22}], "angles_degrees": {"C–Fe–C": [98, 100], "C–Fe–P": [103, 105, 143]}, "centre's_charge_e": {"intrinsic": 0.53, "Bader": 0.66}, "centre's_intrinsic_spin_population": 1.79, "dipole_moment_D": 6.49, "highest_filled_level_eV": -5.94, "orbital_gap_eV": 4.01, "zero_point_energy_kJ_per_mol": 591.7, "entropy_at_298_K_J_per_mol_K": 605, "strongest_harmonic_infrared_bands_[cm⁻¹,km/mol]": [[2035, 1121], [2048, 1262], [2120, 612], [3054, 89], [3126, 74]], "atoms_Å": "Fe 0.000 0.000 0.000; C 0.052 -1.771 -0.322; O 0.061 -2.901 -0.510; C 0.603 -0.028 1.697; O 0.972 -0.050 2.781; C 1.513 0.517 -0.853; O 2.492 0.803 -1.369; C -2.828 -1.303 2.289; C -3.242 -0.912 0.880; P -2.234 0.443 0.172; C -3.085 0.755 -1.421; C -2.507 1.939 -2.180; C -2.630 1.907 1.205; C -4.099 2.267 1.351; H -1.780 -1.602 2.320; H -2.960 -0.479 2.992; H -3.429 -2.140 2.646; H -3.117 -1.758 0.198; H -4.297 -0.626 0.842; H -4.155 0.886 -1.238; H -2.972 -0.163 -2.002; H -2.989 2.048 -3.153; H -1.435 1.812 -2.347; H -2.649 2.874 -1.635; H -2.174 1.712 2.179; H -2.063 2.738 0.779; H -4.671 1.457 1.806; H -4.214 3.145 1.989; H -4.557 2.500 0.389"}}, {"species": "CO", "name": "carbon monoxide", "formula": "CO", "smiles": "[C-]#[O+]", "spin": "singlet"}], "notes_on_the_results": {"doubts": ["Without the double hybrid the functionals' values of the reaction energy still span 56 kJ/mol, and no CCSD(T) decides between them.", "The reaction energy by ωB97M(2) lies 88 kJ/mol outside the range of ωB97M-V, PBE0-D3(BJ) and r²SCAN-D4. Either side may be wrong, as where one determinant describes a species badly.", "The methods disagree on the spin of Fe(CO)3(PEt3): the singlet is lower in ωB97M(2). Every value is for the triplet."]}, "run_times": ["search over shapes, conformers and spins, with the learned potential OrbMol-v2, 3 runs (2 to 31 atoms): 11 to 593 s each on 4 vCPUs (Intel Xeon).", "PBE0-D3(BJ) relaxations and vibrations, in the DFT code, 2 runs (29 to 31 atoms): 1,447 to 6,764 s each on 16 vCPUs (AMD EPYC).", "single points in four functionals, with PBE0's charges and bond orders, in the DFT code, 3 runs (29 to 31 atoms): 376 to 1,066 s each on 16 vCPUs (AMD EPYC, Intel Xeon).", "PBE0-D3(BJ) relaxations and vibrations, in the DFT code (2 atoms): 6 s on 4 vCPUs (AMD EPYC).", "single points in four functionals, with PBE0's charges and bond orders, in the DFT code (2 atoms): 9 s on 4 vCPUs (AMD EPYC).", "CCSD(T) in a triple-zeta basis, and MP2 in a quadruple-zeta one, in the DFT code (31 atoms): 126 s on one H200.", "CCSD(T), not tried on CPUs once it had given no value on a GPU: 2 s on 4 vCPUs (AMD EPYC).", "CCSD(T) in a triple-zeta basis, and MP2 in a quadruple-zeta one, in the DFT code (2 atoms): 3 s on 4 vCPUs (AMD EPYC).", "PBE0-D3(BJ) single points of the two unrelaxed fragments, in the DFT code (29 atoms): 73 s on 8 vCPUs (AMD EPYC)."]}